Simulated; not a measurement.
{"formula": "CaCoO3", "space_group": "P2_1/m", "property": "magnetic ordering temperature, exchange couplings and magnons", "method": {"name": "r²SCAN+U (U = 2.3 eV on Co) fit to collinear orders' energies, with a classical Monte Carlo", "program": "The DFT code and UppASD 6.0.2", "known_error": "On oxides and fluorides with a U it was mostly too low, and came within a quarter of the measured ordering temperature for 7 of 9 in our first test but only 1 of 11 in a second, where it gave 0.1 to 2 times the measured one, and it was far too high for a ferromagnetic iodide."}, "notes": ["The couplings are from the energies of collinear orders, with the relaxed crystal held. 21 runs were made, in cells of up to 40 atoms. The k-meshes have 24 to 48 points.", "The Curie–Weiss temperature is much rougher than an ordering temperature, and can have the wrong sign where couplings compete.", "A coupling's neighbours are the number of such pairs that an atom of its first site has, on average.", "With the same couplings, quantum spins S would have mean-field and Curie–Weiss temperatures (S + 1)/S times as large as these classical ones.", "With a U the couplings and magnons may still be too strong. Classical spins order too low, which can hide that in the temperature.", "The remaining notes are on the crystal's structure and ground state.", "In our tests on oxides, the gap in r²SCAN with a U missed measured ones by 0.5 eV on average, and was about as often too wide as too narrow.", "r²SCAN+U can choose the wrong magnetic order, or give one to a crystal that really has none.", "With a U, an order of the d orbitals can distort a crystal far more than it really does."], "caution": "Some of these results are doubtful; see the notes after them.", "values": {"neel_temperature_K": 12, "mean_field_temperature_K": 26, "curie_weiss_temperature_K": -21, "model_keeps_the_order": true, "magnon_bandwidth_meV": 17, "fastest_magnon_speed_km_per_s": 5.4, "mean_spins_with_what_they_induce_μB": {"Co": 1.0}, "chief_couplings": [{"pair": "Co–Co", "distance_Å": 2.92, "neighbours": 2, "spins": "opposed", "J_meV": -1.23}, {"pair": "Co–Co", "distance_Å": 3.52, "neighbours": 2, "spins": "parallel", "J_meV": 0.62}, {"pair": "Co–Co", "distance_Å": 4.57, "neighbours": 4, "spins": "opposed", "J_meV": -0.91}, {"pair": "Co–Co", "distance_Å": 7.03, "neighbours": 2, "spins": "parallel", "J_meV": -0.26}]}, "measured": ["Measured on CaCoO3 (orthorhombic perovskite, Pnma): Néel temperature 95 K."], "structure": {"cell": {"a": 2.922, "b": 7.032, "c": 5.034, "beta": 105.77}, "sites": [["Ca", "2e", 0.2517, 0.25, 0.5039], ["Co", "2a", 0, 0, 0], ["O", "2e", 0.9248, 0.25, 0.8723], ["O", "4f", 0.3719, 0.5465, 0.7535]], "relaxed_in": "r²SCAN+U (U = 2.3 eV on Co)", "starting_structure": "a calculated one from the Alexandria database"}, "ground_state": {"method": "r²SCAN+U", "program": "dft", "energy_above_hull_meV_per_atom": 100, "magnetic_order": "antiferromagnetic"}, "notes_on_the_results": {"notes": ["They are fitted to E = −Σ J e·e over pairs of unit vectors, so a positive J favours parallel spins. There are 12 couplings, out to 7.5 Å, which take in those of longer bonds. Of the couplings, 8 are too small to tell from none, and taken as none. The fit has no separate term for 2 bonds within that reach, the shortest at 6.47 Å, so their couplings are either missing or taken in by others. The fit misses the energies by 0.21 meV per spin, where those energies span 6.3 meV per spin. With only 7 of the couplings it misses by 0.25, so the others may be standing in for something else, and the results are rough.", "All of one atom's couplings add up to: Co +6.85 meV. In such a sum each counts as positive where it favours this order. In the model, parallel spins lie 6.1 meV per spin above this order, with the structure held.", "In the model this order is stable against every small turn, so no spiral, canting or other order lies lower.", "In one direction its order has next to no stiffness, since its layers or chains are hardly coupled or since couplings cancel, and a lone layer or chain of such spins never quite orders. So the Monte Carlo's figure is only an estimate: the temperature at which the order spreads across the finite sample that was simulated, or across one of its layers. Whether and where the real crystal orders would depend on its anisotropy and on quantum fluctuations, which are left out.", "The magnons are from linear spin-wave theory without anisotropy. The long waves' speed in the slowest direction couldn't be settled.", "The remaining notes are on the crystal's structure and ground state.", "The crystal's relaxation began in space group Cmcm with 10 atoms in the primitive cell, and didn't keep that symmetry."]}, "run_times": {"this_property": ["r²SCAN+U single point, 3 runs (20 atoms, 48 k-points, spin-polarised): 28 to 44 s each on 4 vCPUs (Intel Xeon), summing to 1.7 min.", "r²SCAN+U single point, 18 runs (spin-polarised): from 9 s (20 atoms, 48 k-points) to 44 s (40 atoms, 24 k-points) on 16 vCPUs, summing to 5.0 min.", "UppASD, classical Heisenberg Monte Carlo temperature scan with the model's ground state and spin waves (4 spins and 20 couplings per cell, supercells of some thousands of spins): 65 s on 16 vCPUs (AMD EPYC).", "Together these used 1.7 vCPU-hours."]}}